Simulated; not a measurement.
{"formula": "Ba2GaSbO", "space_group": "P2_1/m", "property": "Mössbauer parameters", "of": {"nucleus": "121Sb"}, "method": {"name": "r²SCAN+rVV10", "program": "dft", "known_error": "In our tests its isomer shifts missed 16 measured ones by 0.5 mm/s on average, and its quadrupole couplings missed 83 measured ones of various elements, three of them Sb's, by 10% in the median."}, "notes": ["The parameters are for atoms at rest. Velocities are for the γ ray of 37.13 keV. The coupling is eQVzz, for the ground level's tabulated quadrupole moment Q of −543 mb (Stone, IAEA, INDC(NDS)-0833, 2021).", "The isomer shift is against InSb, from the density at the nucleus by a straight line that is fitted to the measured shifts of 16 sites. In our tests that line put InSb itself at +0.47 mm/s, and not at zero. How well it ranks similar crystals hasn't been tested.", "Spin–orbit coupling is left out, which can move the gradients at and beside Sb. In our tests it moved some heavy elements' by next to nothing, and Bi's in Bi₂Se₃ by over half."], "caution": "The crystal's structure or ground state is in some doubt; see the notes after the results.", "structure": {"cell": {"a": 6.807, "b": 4.539, "c": 9.98, "beta": 104.46}, "sites": [["Ba", "2e", 0.1864, 0.25, 0.4088], ["Ba", "2e", 0.7045, 0.25, 0.9135], ["Ga", "2e", 0.649, 0.25, 0.3235], ["Sb", "2e", 0.1736, 0.25, 0.7881], ["O", "2e", 0.3729, 0.25, 0.2205]], "relaxed_in": "r²SCAN+rVV10", "starting_structure": "a calculated one from the Alexandria database"}, "values": {"sites": {"Sb": {"isomer_shift_mm_per_s": 0.87, "quadrupole_coupling_mm_per_s": 7.5, "Vzz_1e21_V_per_m2": -17.1, "asymmetry": 0.37, "Vzz_axis": "at 89° to its shortest bond (to Ga)"}}}, "ground_state": {"method": "r²SCAN+rVV10", "program": "dft", "energy_above_hull_meV_per_atom": 60, "magnetic_order": "none"}, "notes_on_the_results": {"notes": ["By Löwdin's projections, Sb's valence shell holds 1.50 s and 3.78 p electrons, of which the p orbital along the axis of Vzz holds 1.39 electrons, and the two across it 1.20 each on average. These counts move charge from anions to cations, so they compare only between sites with like neighbours, and to about 0.03 electron. In our tests an imbalance of under 0.2 electron followed the gradient poorly. In a few test crystals an s electron was worth about −19 mm/s of shift, and a p electron +1.", "The remaining notes are on the crystal's structure and ground state.", "In r²SCAN+rVV10, a gap as narrow as this crystal's is often half the real one, or less."]}, "run_times": {"this_property": ["r²SCAN+rVV10 single point with electric field gradients (10 atoms, 120 k-points): 21 s on 4 vCPUs (AMD EPYC).", "r²SCAN+rVV10 single point (10 atoms, 120 k-points): 30 s on 4 vCPUs (AMD EPYC).", "Together these used 3.4 vCPU-minutes."]}}